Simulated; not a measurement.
{"formula": "RhPtB", "space_group": "Fdd2", "property": "orbital make-up of the electronic states", "method": {"name": "r²SCAN, with Löwdin's projections of the states", "program": "our DFT code", "known_error": "In our tests on 61 crystals, our DFT code and VASP agreed within 0.05 eV on a centre and 1 point on a share nine times in ten, but another choice of orbitals often changes a share by 10 to 60% of itself, and typically moves a centre by 0.1 eV, or by 0.3 for an early metal's d and 0.7 for a metal's p."}, "notes": ["Our DFT code projects the states on free atoms' orbitals, made orthogonal by Löwdin's method, and our own script averages over energy, so counts and shares are approximate.", "A shell's centre is the mean energy of the middle 80% of its filled states, over all its element's atoms, and its marks are the means around their 10% and 90% points. Its count includes its share of the bonds, so a formally empty shell has one too.", "Energies are from the Fermi level, and states are counted down to −12 eV, or −17 for B 2p. A shell may have gaps between its marks, so its centre is a mean and needn't be a level. Weight in a distant band can pull a mark far out, and the centre too.", "Densities of states are of both spins, and are converged to about 5%, except beside narrow peaks and in dips. Those at the Fermi level are averaged over about 0.1 eV, so beside a steep edge they take in its tail.", "The rest of the states lies in shells that aren't named, such as most elements' outer s, or in no orbital, as between the atoms. Most metals' empty p shells aren't projected on, so their neighbours' counts and shares take in part of that weight.", "These states are calculated without spin–orbit coupling, which would split Pt 5d."], "caution": "The crystal's structure or ground state is in some doubt; see the notes after the results.", "values": {"filled_shells": {"Rh 4d": {"electrons_per_atom": 8.2, "centre_eV": -3.19, "lower_mark_eV": -6.3, "upper_mark_eV": -0.8}, "Pt 5d": {"electrons_per_atom": 8.9, "centre_eV": -3.64, "lower_mark_eV": -6.4, "upper_mark_eV": -1.0}, "B 2p": {"electrons_per_atom": 2.4, "centre_eV": -4.98, "lower_mark_eV": -7.0, "upper_mark_eV": -2.0}}, "states_at_the_fermi_level_per_eV_per_atom": 0.47, "mean_states_per_eV_per_atom_in_ranges_from_the_fermi_level": {"−1.5 to 0 eV": 0.82, "−0.3 to 0 eV": 0.42, "0 to 0.3 eV": 0.45, "0 to 1.5 eV": 0.32}, "shares_at_the_fermi_level_percent": {"Rh 4d": 48, "Pt 5d": 33, "B 2p": 6, "the rest": 12}, "states_at_the_fermi_level_per_eV_per_atom_of_its_element": {"Rh 4d": 0.67, "Pt 5d": 0.47, "B 2p": 0.091}}, "structure": {"cell": {"a": 8.627, "b": 10.24, "c": 6.65}, "sites": [["Rh", "16b", 0.0242, 0.1284, 0], ["Pt", "16b", 0.0706, 0.1206, 0.5664], ["B", "16b", 0.0488, 0.2286, 0.2756]], "relaxed_in": "r²SCAN", "starting_structure": "a calculated one, made by putting other elements into a structure from the Materials Project or the Crystallography Open Database and relaxing it with the learned potential PET-OMat"}, "ground_state": {"method": "r²SCAN", "program": "our DFT code", "energy_above_hull_meV_per_atom": 31, "magnetic_order": "none"}, "notes_on_the_results": {"notes": ["Within 1.5 eV of the Fermi level the density of states, per eV and atom and averaged over about 0.1 eV, is highest (1.20) at −1.45 eV. Within 1.5 eV of the Fermi level it is lowest (0.19) at the upper end of that range.", "The remaining notes are on the crystal's structure and ground state.", "The crystal lies 31 meV per atom above another structure of this formula, one from our own calculations in space group Pnma."]}, "run_times": {"this_property": ["Our DFT code, r²SCAN single point with density of states (12 atoms, 8×8×8 k-mesh, 14×14×14 k-mesh for the density of states): 55 s on 16 vCPUs (AMD EPYC)."]}}